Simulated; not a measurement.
{"formula": "Ba3MgSb2O9", "space_group": "P6_3/mmc", "property": "point defect", "of": {"defect": "Mg on Ba's site", "site": ["Ba", "4f", "1/3", "2/3", 0.0891]}, "method": {"name": "r²SCAN supercell at one k-point, searched from several starting structures in PBEsol, relaxed in VASP, given its energies by single points in our DFT code, corrected for its size, and set against HSE06's band edges", "program": "VASP 6.6.1 for the supercells' structures, with our DFT code for their energies, our DFT code for the band edges and the permittivity, and pydefect 0.10.1 for the correction", "known_error": "This sort of defect wasn't checked systematically, but donors' levels deeper than 0.1 eV were 0.4 eV from measured ones on average, and anion vacancies' 0.6 eV, and localised holes were up to 0.8 eV too deep; formation energies were 0.5 eV off for Schottky and Frenkel pairs, nearly all in halides, and a like calculation of neutral oxygen vacancies was 0.8 eV off. All those tests but the oxygen vacancies' had VASP's energies for the supercells, and not our DFT code's. The cells weren't relaxed again in our DFT code, which would usually change the energies only slightly. A capture's relaxation and emission peak are more sensitive to that."}, "notes": ["O₂ is taken as no richer than at 1000 K and 1 bar, and all else is at 0 K.", "The remaining notes are on the crystal's structure and ground state.", "The gap in r²SCAN is typically 20 to 30% too narrow, by our tests."], "values": {"host_band_gap_eV": 4.82, "stable_charges": [1, 0, -2], "transition_levels": [{"charges": "+1/0", "above_valence_band_eV": 0.69, "below_conduction_band_eV": 4.13, "kind": "hole localised at the defect"}, {"charges": "0/-2", "above_valence_band_eV": 4.17, "below_conduction_band_eV": 0.65}], "formation_energy_with_fermi_level_at_valence_band_top_eV": {"+2": null, "+1": 1.59, "0": 2.29, "-1": 6.95, "-2": 10.62}, "formation_energy_with_fermi_level_in_mid_gap_eV": 2.29, "growth_for_these_energies": {"favours_the_defect": "most", "chemical_potentials_from_elements_at_0_K_eV": {"Mg": -4.85, "Ba": -5.59}, "in_equilibrium_with": ["solid MgO from the Materials Project", "solid BaSb₂O₆ from the Materials Project"]}, "opposite_growth": {"chemical_potentials_from_elements_at_0_K_eV": {"Mg": -5.14, "Ba": -4.42}, "in_equilibrium_with": ["solid Ba₄Sb₂O₉ (structure by analogy)"], "adds_to_formation_energy_eV": 1.46}, "unpaired_electrons": {"+1": 1, "0": 0, "-2": 0}}, "structure": {"cell": {"a": 5.859, "c": 14.459}, "sites": [["Ba", "2b", 0, 0, 0.25], ["Ba", "4f", "1/3", "2/3", 0.0891], ["Mg", "2a", 0, 0, 0], ["Sb", "4f", "1/3", "2/3", 0.6512], ["O", "6h", 0.5185, 0.037, 0.25], ["O", "12k", 0.1692, 0.3384, 0.5837]], "relaxed_in": "r²SCAN", "starting_structure": "a measured one from the Crystallography Open Database"}, "ground_state": {"method": "r²SCAN", "program": "our DFT code", "energy_above_hull_meV_per_atom": 0, "magnetic_order": "none"}, "notes_on_the_results": {"notes": ["Charges from +2 to −2 were calculated, in a supercell of 90 atoms whose images lie 10.1 Å apart. There, at one mean-value k-point, away from Γ, VASP relaxed 19 defect structures with PBEsol, and then, with r²SCAN, the best at each charge that the defect held. A relaxation stops, often at its first step in the second functional, once it is predicted to gain under 4 meV more in the first or 8 meV in the second, and that gain is counted. One that runs out of steps may have up to 50 meV left. The size correction (after Kumagai and Oba) uses a static permittivity of 16 to 20 by axis. Of two sites it is on the one that is lowest at a charge of 0, by 0.19 eV in PBEsol. Its other charges were started only there, and on another site its levels may differ.", "Aligned by the mean electrostatic potential, HSE06's valence-band top lies 0.83 eV below r²SCAN's, and its conduction-band bottom 0.29 eV above r²SCAN's, whose gap is 3.70 eV with the supercell's settings. These values leave out spin–orbit coupling, which hardly changes the ground state's gap. Unless it is said below, a deep level stays put while those edges move, so its depth changes by that edge's shift.", "The formation energies and levels are from single points in our DFT code with r²SCAN, at the same k-point, on the structures that VASP relaxed: the perfect cell's and the defect's at charges of +2, +1, 0, −1 and −2, and also as the trapped hole distorts it. The elements' energies are our DFT code's too, as the chemical potentials are. The structures, the spins, the orbitals that decide which states count and the relaxation that follows a capture are VASP's. So are r²SCAN's own gap and band edges above, and the energy by which the perfect crystal traps a carrier, which therefore compares only roughly with the energies here.", "At the level (+1/0) the hole is localised on a pair of O that were 2.86 Å apart. Its energy is taken from the orbital that it empties, in the distorted cell with that orbital filled, since r²SCAN would spread it out, and moves with the valence-band top from r²SCAN to HSE06. The level (0/−2) takes more than one electron at once (negative U), and there the charge −1 lies 0.50 eV higher.", "At a charge of 0, it has 4 O at 2.05 to 2.09 Å and 2 Sb at 2.92 Å, where Ba had 12 O at 2.93 to 3.00 Å and 4 Sb at 3.47 to 3.50 Å (of which 2 Sb are now 4.23 to 4.28 Å away and 8 O are now 3.15 to 4.00 Å away), and lies 1.2 Å off the site. At a charge of −2, it has 5 O at 1.97 to 2.93 Å and 3 Sb at 2.90 to 3.41 Å, where Ba had 12 O at 2.93 to 3.00 Å and 4 Sb at 3.47 to 3.50 Å (of which 1 Sb is now 4.53 Å away and 7 O are now 3.29 to 4.06 Å away), and lies 1.1 Å off the site, and one O atom has moved 0.9 Å towards the defect's site. At a charge of +1 the defect has the localised hole. It is shared by two O, which close from 2.86 to 2.57 Å and hold 54% and 33% of its orbital.", "At a charge of +2 it or the atoms near it can rearrange, but the best such structure that was found didn't come out stable: it has 7 O at 2.04 to 3.04 Å and 3 Sb at 3.10 to 3.38 Å, where Ba had 12 O at 2.93 to 3.00 Å and 4 Sb at 3.47 to 3.50 Å (of which 1 Sb is now 4.38 Å away and 5 O are now 3.21 to 3.93 Å away), and lies 0.9 Å off the site, and one O atom has moved 1.7 Å towards the defect's site, and two O have formed a bond of 1.55 Å.", "By this method a hole also traps itself in the perfect crystal, by 0.45 eV, so no more than the rest of its depth binds it to the defect.", "By this method, but for the move of the conduction-band bottom to HSE06's, the last electron at a charge of −2 is bound hardly more deeply, if at all, than one that traps itself in the perfect crystal, which gains 0.42 eV with its self-interaction avoided. So it may belong or pass to the host, and that charge may not be stable. An electron that might trap itself beside it wasn't sought. This Mg has its usual valence at a charge of 0, so at −2 the last electrons may be trapped on the host's atoms beside it. Only the nearest neighbours are listed, so longer bonds may be left out. HSE06 often makes so wide a gap too narrow, by a few tenths of an eV or, in the widest, by over 2 eV, so levels may lie further from one edge or both than is given, and one just inside the true gap may be missed. The edges' error also passes into the formation energies of charged states, and of those with a shallow or localised carrier.", "At one or more charges, the potentials at the distant atoms, on which the correction for the supercell's size is aligned, disagree among themselves. So that correction is unusually uncertain there, and the values that it's likeliest to spoil aren't given.", "With two or more holes, this defect may have a lower structure than the search found, since the atoms around it can then bond or move in more ways than were tried. So the values that this is likeliest to change aren't given, and the others are for the structures that were found."]}, "run_times": {"this_property": ["Our DFT code, HSE06 single point with band energies (30 atoms, 32 k-points, bands at 1 k-point): 1.9 min on 16 vCPUs (AMD EPYC).", "Our DFT code, r²SCAN single point with band energies (30 atoms, 50 k-points, bands at 4 k-points): 24 s on 4 vCPUs (AMD EPYC).", "Our DFT code, r²SCAN DFPT Γ-point phonons, permittivity and Born charges with their ground state (30 atoms, 32 k-points, further k-points of its own for the field's response): 2.5 min on 16 vCPUs (Intel Xeon).", "pydefect, finite-size charge corrections, 28 runs: 2 to 6 s each on 4 vCPUs, summing to 91 s.", "Our DFT code, r²SCAN single point, 7 runs (90 atoms, 1 k-point): from 45 s to 2.3 min (spin-polarised, charged cell) on 4 vCPUs (Intel Xeon), summing to 8.1 min.", "Our DFT code, r²SCAN single point with band energies (30 atoms, 50 k-points, bands at 13 k-points): 27 s on 4 vCPUs (Intel Xeon).", "Its runs, timed or not, include those on the perfect crystal, and any on an element, but not those behind its hull of competing phases."]}}